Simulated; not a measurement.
{"formula": "(NH4)2Nd2(CO3)(C2O4)3·2H2O", "space_group": "P-1", "property": "relaxed structure and formation energy", "method": {"name": "r²SCAN+rVV10", "program": "our DFT code", "known_error": "On molecular and organic crystals with hydrogen in our tests, none with a Hubbard U, it put 14 formation energies 0.1 eV per atom below their measured enthalpies, and made volumes 5% too small, on average. Its competing phases and elements may have used any of our builds. Put on one zero, their energies agreed within 0.13 meV per atom in nine of ten, but about one magnetic run in fifty ended in another state."}, "notes": ["The hull is built from a list of measured and predicted phases of these elements, in the same method. Most of those were relaxed by a learned potential and then loosely by DFT, which in a few left the potential's cell as it was.", "The formation energy leaves out zero-point energy, which matters with so much hydrogen, and in our tests those of compounds rich in N–H bonds lay 0.06 to 0.19 eV per atom below their measured enthalpies.", "A label such as N1 counts that element's sites, in the structure's order.", "Our list of phases has no other structure of this formula, so none was compared.", "Nd is calculated as trivalent, with its 4f electrons held in the core, so their moment and levels are left out. Its PAW file is pslibrary's, regenerated with an added f projector that was set by agreement with VASP.", "Holding 4f in the core leaves false steps in formation energy from one lanthanide to the next. In our tests against measurement, and relative to La₂O₃, the sesquioxides in plain r²SCAN are bound too weakly by 0.4 eV for each Pr, 0.25 for Nd and 0.1 for Sm, and too strongly by up to 0.1 for Tb to Er and 0.2 for Tm. Gd's and Lu's, with 4f in the valence, are 0.15 and 0.2 too weak on that scale. The steps are smaller in alloys. The energy above the hull mostly cancels these steps. A frozen 4f shell overstates the lanthanides' contraction. In our r²SCAN tests against measured cells, insulators' volumes were typically 2% too large with Pr or Nd and 1 to 2% too small with Dy to Tm, against 0.5% too large with Y, La or Lu.", "The gap in r²SCAN+rVV10 is usually too narrow, but the 4f levels that are left out, above all Pr's and Tb's, can really lie inside a wide gap, and make the real one narrower still."], "values": {"formation_energy_eV_per_atom": -1.442, "energy_above_hull_meV_per_atom": 29, "band_gap_eV": 3.72, "gap_is_direct": false, "least_direct_gap_eV": 3.73, "density_g_per_cm3": 2.88, "volume_Å3_per_atom": 9.87, "magnetic_order_without_4f_moments": "none", "dimensions_of_bonding": 3, "is_polar": false, "nearest_neighbours_Å": {"H–O": 0.97, "N–H": 1.02, "C–O": 1.24, "Nd–O": 2.44}, "neighbours": {"N1 and N2": "4 H at 1.02 to 1.04 Å", "H1, H10 and H12": "1 O at 0.97 to 0.98 Å, facing 1 O at 1.79 to 1.92 Å (O–H···O 152 to 176°)", "H2": "1 O at 0.99 Å, facing 1 O at 1.66 Å (O–H···O 164°)", "H3, H5, H7, H8, H9 and H11": "1 N at 1.03 to 1.04 Å, facing 1 O at 1.82 to 1.96 Å (N–H···O 153 to 174°)", "H4 and H6": "1 N at 1.02 to 1.03 Å, facing 1 O at 2.06 to 2.19 Å (N–H···O 128 to 140°)", "Nd1 and Nd2": "9 O at 2.44 to 2.56 Å", "C1, C2, C3, C4, C6 and C7": "2 O at 1.24 to 1.26 Å (125 to 127° apart) and 1 C at 1.54 to 1.56 Å", "C5": "3 O (1 at 1.26, 1 at 1.29 and 1 at 1.30 Å)", "O1, O3, O4, O5, O6, O7, O8, O9, O10, O13, O14, O15 and O17": "1 C at 1.24 to 1.26 Å and 1 Nd at 2.46 to 2.56 Å", "O2": "2 H at 0.97 and 0.99 Å (106° apart) and 1 Nd at 2.45 Å", "O11": "2 H at 0.98 Å (105° apart)", "O12 and O16": "1 C at 1.29 to 1.30 Å and 2 Nd at 2.44 to 2.52 Å"}, "lowest_mixture_of_other_formulas": [{"formula": "NH4HCO3", "space_group": "Pccn", "share_of_atoms": 0.5, "formation_energy_eV_per_atom": -0.965, "structure_is_from": "the Materials Project"}, {"formula": "Nd2(CO3)3", "space_group": "I2_13", "share_of_atoms": 0.35, "formation_energy_eV_per_atom": -2.448, "structure_is_by_analogy": true}, {"formula": "H2O", "space_group": "R-3", "share_of_atoms": 0.075, "formation_energy_eV_per_atom": -1.067, "structure_is_from": "the Materials Project"}, {"formula": "CO2", "space_group": "Pa-3", "share_of_atoms": 0.037, "formation_energy_eV_per_atom": -1.384, "structure_is_from": "the Materials Project"}, {"formula": "C", "share_of_atoms": 0.037}], "energy_above_that_mixture_meV_per_atom": 29}, "structure": {"cell": {"a": 8.571, "b": 9.467, "c": 10.318, "alpha": 73.3, "beta": 87.61, "gamma": 80.06}, "sites": [["N", "2i", 0.1827, 0.3438, 0.3595], ["N", "2i", 0.2822, 0.7968, 0.8515], ["H", "2i", 0.1688, 0.6461, 0.1597], ["H", "2i", 0.1449, 0.6705, 0.3036], ["H", "2i", 0.1451, 0.2619, 0.327], ["H", "2i", 0.1443, 0.3353, 0.4563], ["H", "2i", 0.1362, 0.4496, 0.3006], ["H", "2i", 0.1978, 0.7883, 0.7877], ["H", "2i", 0.2453, 0.886, 0.891], ["H", "2i", 0.3049, 0.6992, 0.9305], ["H", "2i", 0.3048, 0.3296, 0.3582], ["H", "2i", 0.3576, 0.4441, 0.0603], ["H", "2i", 0.3853, 0.813, 0.799], ["H", "2i", 0.4338, 0.5369, 0.1355], ["Nd", "2i", 0.1952, 0.3086, 0.8177], ["Nd", "2i", 0.354, 0.9, 0.41], ["C", "2i", 0.0127, 0.9365, 0.5669], ["C", "2i", 0.0174, 0.5731, 0.9479], ["C", "2i", 0.2664, 0.5703, 0.5431], ["C", "2i", 0.2871, 0.0218, 0.0825], ["C", "2i", 0.3052, 0.1356, 0.6342], ["C", "2i", 0.3585, 0.1494, 0.1131], ["C", "2i", 0.3934, 0.5747, 0.6442], ["O", "2i", 0.0326, 0.3062, 0.0257], ["O", "2i", 0.0897, 0.6517, 0.2294], ["O", "2i", 0.0942, 0.5586, 0.8447], ["O", "2i", 0.101, 0.0732, 0.3518], ["O", "2i", 0.1432, 0.8504, 0.5844], ["O", "2i", 0.1581, 0.1597, 0.6555], ["O", "2i", 0.1726, 0.4801, 0.583], ["O", "2i", 0.2427, 0.0454, 0.9618], ["O", "2i", 0.2697, 0.6598, 0.426], ["O", "2i", 0.2827, 0.9067, 0.1776], ["O", "2i", 0.3407, 0.5398, 0.0815], ["O", "2i", 0.3694, 0.0647, 0.5503], ["O", "2i", 0.3694, 0.264, 0.0164], ["O", "2i", 0.4047, 0.4756, 0.7557], ["O", "2i", 0.4045, 0.1287, 0.2319], ["O", "2i", 0.4017, 0.187, 0.6964], ["O", "2i", 0.4738, 0.6782, 0.6058]], "relaxed_in": "r²SCAN+rVV10", "before_relaxation": {"source": "a measured one from the Crystallography Open Database", "space_group": "P-1", "cell": {"a": 8.707, "b": 9.53, "c": 10.327, "alpha": 73.35, "beta": 86.9, "gamma": 80.5}, "sites": [["N", "2i", 0.1937, 0.3571, 0.3465], ["N", "2i", 0.2714, 0.7981, 0.8528], ["H", "2i", 0.127, 0.648, 0.156], ["H", "2i", 0.129, 0.675, 0.297], ["H", "2i", 0.152, 0.289, 0.337], ["H", "2i", 0.162, 0.378, 0.416], ["H", "2i", 0.168, 0.431, 0.281], ["H", "2i", 0.204, 0.798, 0.799], ["H", "2i", 0.242, 0.863, 0.89], ["H", "2i", 0.282, 0.717, 0.911], ["H", "2i", 0.2878, 0.335, 0.347], ["H", "2i", 0.335, 0.489, 0.017], ["H", "2i", 0.354, 0.81, 0.814], ["H", "2i", 0.434, 0.536, 0.113], ["Nd", "2i", 0.2004, 0.3073, 0.8181], ["Nd", "2i", 0.3519, 0.9025, 0.4111], ["C", "2i", 0.0103, 0.9352, 0.566], ["C", "2i", 0.0137, 0.572, 0.946], ["C", "2i", 0.2632, 0.5726, 0.5443], ["C", "2i", 0.2819, 0.0226, 0.0829], ["C", "2i", 0.3108, 0.1355, 0.6349], ["C", "2i", 0.3609, 0.1458, 0.1105], ["C", "2i", 0.3853, 0.5796, 0.6453], ["O", "2i", 0.0399, 0.3089, 0.0298], ["O", "2i", 0.0775, 0.6795, 0.2237], ["O", "2i", 0.0875, 0.5567, 0.8423], ["O", "2i", 0.1054, 0.0783, 0.3562], ["O", "2i", 0.1393, 0.8544, 0.5847], ["O", "2i", 0.1685, 0.1552, 0.6602], ["O", "2i", 0.175, 0.4773, 0.584], ["O", "2i", 0.2339, 0.0473, 0.9647], ["O", "2i", 0.2633, 0.6635, 0.4292], ["O", "2i", 0.2755, 0.9088, 0.179], ["O", "2i", 0.3415, 0.5331, 0.0822], ["O", "2i", 0.3742, 0.0651, 0.5507], ["O", "2i", 0.3754, 0.2562, 0.012], ["O", "2i", 0.3991, 0.4794, 0.7548], ["O", "2i", 0.4067, 0.1258, 0.228], ["O", "2i", 0.4067, 0.1892, 0.6944], ["O", "2i", 0.4607, 0.6857, 0.6082]]}}, "measured": ["The calculation began from the structure of COD 2012988 (Trombe et al., Acta Crystallographica C, 2002, doi:10.1107/S0108270102014737)."], "notes_on_the_results": {"notes": ["DFT reaches this structure both by itself and after a learned potential has taken the relaxation's first steps. No distortion of lower symmetry was looked for, except any that an order of spins or orbitals brings, so the crystal may be unstable against one.", "Through its 9 O, Nd1 shares a corner with 1 Nd. Through its 9 O, Nd2 shares an edge with 1 Nd, and a corner with 1 Nd. That count leaves out N and C.", "The formation energy is relative to N₂ molecules, H₂ molecules, double hcp Nd, graphite and O₂ molecules.", "No moments survive from a start with parallel spins.", "The band gap is indirect, from Γ to the zone-boundary point k = (0.5, 0.5, 0.5). The least direct gap lies at the zone-boundary point k = (0.5, 0.5, 0.5). Here k is in the reciprocal axes of the conventional cell."]}, "run_times": {"relaxation_and_ground_state": ["The learned potential PET-OMat, first guess at the structure, which DFT may not use (80 atoms): 46 s on 4 vCPUs (AMD EPYC).", "Our DFT code, r²SCAN+rVV10 single point, 2 runs (80 atoms, spin-polarised): 19 s (12 k-points) and 21 s (18 k-points) on 16 vCPUs (AMD EPYC).", "Our DFT code, r²SCAN+rVV10 relaxation, 3 runs (80 atoms): from 27 s (8 k-points, 9 steps) to 39 s (12 k-points, 10 steps) on 16 vCPUs (AMD EPYC), summing to 1.7 min.", "Our DFT code, r²SCAN+rVV10 single point with band energies, 2 runs (80 atoms, 18 k-points): 43 s (bands at 69 k-points) and 53 s (bands at 95 k-points) on 16 vCPUs (AMD EPYC).", "Together these used 67 vCPU-minutes."]}}